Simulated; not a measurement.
{"material": "amorphous Si₈₇N₁₃ at 2.263 g/cm³", "family": "covalent amorphous films", "design": {"base": "Si", "second": "N", "second_percent": 13, "third": null, "third_percent": 0, "fourth": null, "fourth_percent": 0, "packing": 93}, "nominal_atomic_percent": {"N": 13.0, "Si": 87.0}, "method": "One cell of this glass, which learned potentials quenched from the melt and DFT then relaxed. One cell's values scatter about the glass's. Springs hindered gas molecules from forming while it was hot, and where there is Si they also hinder any O from bonding to C or H. The density is an input. So fast a quench leaves far more dangling bonds than a real film has, and the composition may really crystallise or unmix. VASP then calculated the cells in r²SCAN+rVV10 at one k-point, without spin. A cell counts as relaxed if no force is over 0.15 eV/Å. A learned potential proposes how the ions follow a strain or a field, and directions in which it slides are pinned. That can leave one cell's modulus a fifth too high. The moduli are Voigt's averages, an upper bound. Neighbours are counted within 0.4 Å of the sum of their covalent radii but not across four-membered rings, and their means are over the atoms other than hydrogen. The mean bond length averages each kind of bond's median, and leaves out bonds to hydrogen. The formation energy is from the elements' crystals and molecules, whose runs had their own cutoff and k-meshes, with no correction. The electrons' responses are plain r²SCAN's. The spectrum is of independent electrons on a finer mesh, with the empty bands raised by HSE06's shift. The index is at 633 nm, from ε∞ in a finite field, with that spectrum's dispersion. A defect's absorption can pull a cell's index below √ε∞.", "check_against_measurements": {"summary": "Against measurements on deposited films, at their measured densities, this method's mean error, and its root-mean-square error in a change, were: Young's modulus 15% high and 31% (9 cases, and 4 with no value); index 31% high and 76% (10 cases, and 7 with no value); dielectric constant κ 4% low and 23% (13 cases, and 1 with no value). Over amorphous materials of all sorts, they were 1% high and 2% for 50 bond lengths, and 1% high and 13% for 53 coordination numbers. The index did no better than predicting no change. No formation energy or thermal conductivity was compared.", "properties": {"Young's modulus": {"bar": "missed, with an error in a change of 31%, against a bar of 22% and 143% for predicting no change", "least_change_taken_as_resolved": "37%"}, "dielectric constant κ": {"bar": "missed, with an error in a change of 23%, against a bar of 15% and 40% for predicting no change", "least_change_taken_as_resolved": "27%"}, "mean bond length": {"bar": "missed, with an error in a change of 2.7% among films, against a bar of 2% and 22% for predicting no change", "least_change_taken_as_resolved": "4%"}, "mean coordination number": {"bar": "missed, with an error in a change of 13% (15% among films), against a bar of 10% and 69% for predicting no change", "least_change_taken_as_resolved": "17%"}}, "failed": {"refractive index": "an error in a change of 76%, against a bar of 3.5% and 18% for predicting no change"}}, "atoms_in_the_cell": {"N": 14, "Si": 89}, "density_g_per_cm3": 2.263, "youngs_modulus_gpa": 121.404, "mean_coordination": 3.845, "mean_bond_length_angstrom": 2.243, "formation_energy_ev_per_atom": -0.004, "pressure_gpa": -1.98, "bulk_modulus_gpa": 74.683, "shear_modulus_gpa": 49.388, "failures": [], "structure_from_the_learned_potential": {"cubic_cell_side_angstrom": 12.553, "positions_angstrom": {"N": [[10.889, 11.625, 11.547], [8.308, 9.33, 8.503], [8.977, 2.322, 9.449], [6.692, 1.071, 1.815], [8.539, 12.017, 9.88], [8.148, 11.86, 0.038], [10.768, 9.824, 9.909], [8.869, 11.994, 2.747], [10.056, 1.335, 11.708], [10.789, 8.159, 7.612], [6.314, 11.379, 8.339], [9.868, 7.209, 9.715], [6.931, 9.991, 10.881], [9.316, 9.372, 12.427]], "Si": [[3.529, 11.716, 6.336], [1.855, 3.42, 9.885], [2.454, 10.074, 5.02], [10.708, 0.076, 7.62], [8.853, 3.415, 8.062], [6.451, 5.142, 5.601], [11.894, 12.358, 4.07], [5.088, 10.407, 7.514], [11.223, 8.282, 4.125], [9.06, 1.923, 6.209], [8.481, 11.44, 4.394], [12.113, 6.228, 4.546], [6.648, 0.44, 7.687], [5.05, 5.564, 0.105], [4.561, 0.92, 5.152], [8.671, 6.553, 2.072], [3.257, 7.286, 0.489], [3.962, 3.409, 0.605], [3.656, 1.127, 3.047], [12.058, 8.344, 0.308], [8.943, 7.736, 4.011], [2.281, 5.345, 8.545], [3.684, 3.447, 2.986], [3.131, 7.819, 4.443], [1.095, 6.874, 11.912], [6.654, 4.184, 7.808], [6.115, 8.923, 5.979], [10.775, 9.852, 11.653], [5.207, 2.299, 8.238], [1.828, 9.082, 8.991], [0.129, 4.918, 0.349], [2.545, 12.547, 11.096], [1.503, 6.786, 5.768], [7.779, 10.147, 12.413], [9.727, 7.723, 0.368], [4.064, 2.913, 6.306], [11.48, 9.117, 6.311], [4.531, 9.377, 0.411], [2.018, 0.169, 7.866], [2.339, 4.556, 6.246], [10.508, 5.073, 5.737], [9.851, 8.761, 8.945], [7.515, 12.102, 1.629], [10.301, 2.6, 10.556], [2.168, 12.361, 1.816], [0.275, 8.865, 2.467], [7.557, 7.971, 7.534], [4.163, 8.859, 9.06], [1.049, 10.929, 3.277], [4.866, 6.968, 5.779], [5.026, 1.104, 1.205], [5.956, 4.0, 3.577], [9.167, 6.443, 11.103], [5.653, 8.788, 10.989], [0.611, 5.267, 2.716], [10.352, 4.555, 11.908], [8.512, 6.397, 5.868], [1.218, 8.983, 6.719], [7.322, 9.436, 3.995], [6.327, 6.265, 8.782], [1.054, 1.042, 0.089], [11.292, 0.471, 0.109], [6.422, 9.951, 1.81], [1.276, 11.26, 9.607], [9.204, 12.418, 11.4], [2.05, 7.18, 2.502], [11.476, 11.404, 9.694], [6.753, 5.257, 1.713], [10.929, 4.565, 7.951], [8.979, 4.359, 1.256], [4.193, 6.731, 8.055], [10.525, 11.255, 5.73], [9.463, 2.575, 2.701], [1.595, 3.639, 4.148], [7.513, 10.658, 9.392], [3.222, 1.563, 9.385], [6.61, 6.543, 11.054], [3.858, 11.681, 0.281], [7.226, 2.021, 3.209], [10.335, 0.361, 2.355], [7.157, 0.702, 5.311], [12.239, 2.911, 9.031], [10.466, 3.007, 4.73], [11.204, 6.757, 8.663], [0.862, 6.99, 9.557], [1.719, 3.281, 12.248], [8.727, 0.763, 8.693], [0.015, 1.952, 4.926], [0.084, 1.391, 7.241]]}}, "structure_relaxed_by_dft": {"cubic_cell_side_angstrom": 12.553, "positions_angstrom": {"N": [[10.893, 11.623, 11.562], [8.3, 9.308, 8.51], [8.977, 2.319, 9.449], [6.702, 1.041, 1.864], [8.525, 12.005, 9.901], [8.153, 11.842, 0.055], [10.762, 9.837, 9.914], [8.888, 11.951, 2.756], [10.049, 1.333, 11.706], [10.796, 8.164, 7.611], [6.338, 11.362, 8.322], [9.861, 7.21, 9.703], [6.934, 9.973, 10.884], [9.327, 9.358, 12.431]], "Si": [[3.539, 11.72, 6.345], [1.862, 3.42, 9.901], [2.473, 10.082, 5.021], [10.68, 0.138, 7.584], [8.851, 3.356, 8.003], [6.5, 5.172, 5.57], [11.893, 12.354, 4.113], [5.104, 10.395, 7.498], [11.233, 8.326, 4.136], [9.17, 1.8, 6.188], [8.477, 11.446, 4.425], [12.139, 6.275, 4.534], [6.665, 0.429, 7.669], [5.041, 5.547, 0.066], [4.572, 0.919, 5.152], [8.677, 6.555, 2.09], [3.244, 7.28, 0.472], [3.947, 3.42, 0.634], [3.639, 1.174, 3.084], [12.063, 8.345, 0.31], [8.963, 7.775, 4.006], [2.257, 5.342, 8.558], [3.685, 3.49, 3.025], [3.19, 7.844, 4.386], [1.096, 6.905, 11.875], [6.644, 4.145, 7.748], [6.099, 8.908, 5.965], [10.787, 9.85, 11.659], [5.194, 2.258, 8.206], [1.83, 9.119, 8.978], [0.121, 4.952, 0.321], [2.547, 12.54, 11.117], [1.553, 6.834, 5.718], [7.785, 10.125, 12.412], [9.723, 7.695, 0.351], [3.622, 2.605, 6.491], [11.497, 9.148, 6.332], [4.506, 9.383, 0.409], [2.013, 0.201, 7.842], [2.377, 4.641, 6.256], [10.561, 5.11, 5.728], [9.857, 8.767, 8.948], [7.529, 12.078, 1.654], [10.31, 2.598, 10.549], [2.171, 12.403, 1.848], [0.285, 8.874, 2.47], [7.551, 7.963, 7.526], [4.158, 8.853, 9.043], [1.056, 10.944, 3.29], [4.849, 6.936, 5.782], [5.041, 1.103, 1.254], [5.993, 4.019, 3.56], [9.147, 6.442, 11.083], [5.634, 8.786, 10.981], [0.598, 5.289, 2.689], [10.351, 4.566, 11.881], [8.557, 6.436, 5.869], [1.238, 9.001, 6.705], [7.316, 9.44, 3.996], [6.326, 6.224, 8.74], [1.054, 1.047, 0.104], [11.289, 0.474, 0.116], [6.424, 9.925, 1.798], [1.283, 11.295, 9.615], [9.2, 12.408, 11.412], [2.056, 7.176, 2.491], [11.488, 11.41, 9.681], [6.765, 5.269, 1.679], [10.906, 4.552, 7.947], [9.0, 4.355, 1.259], [4.174, 6.71, 8.054], [10.495, 11.253, 5.768], [9.47, 2.569, 2.701], [1.582, 3.705, 4.168], [7.514, 10.645, 9.396], [3.23, 1.552, 9.397], [6.599, 6.536, 11.014], [3.84, 11.678, 0.311], [7.242, 2.026, 3.26], [10.342, 0.349, 2.372], [7.158, 0.687, 5.318], [12.254, 2.908, 9.032], [10.461, 3.043, 4.729], [11.193, 6.747, 8.65], [0.849, 7.02, 9.527], [1.713, 3.284, 12.266], [8.724, 0.745, 8.713], [0.027, 1.985, 4.913], [0.096, 1.425, 7.219]]}}, "run_times": ["melt and quenches on learned NEPs in LAMMPS, and an anneal on PET-MAD-S 1.6, 6 runs (97 to 104 atoms): 3,022 to 3,766 s each on 4 vCPUs (AMD EPYC).", "r²SCAN+rVV10 relaxation in VASP, 6 runs (97 to 104 atoms): 535 to 856 s each on 16 vCPUs (AMD EPYC, Intel Xeon).", "r²SCAN response to a field in VASP, 3 runs (97 to 104 atoms): 1,299 to 3,756 s each on 16 vCPUs (AMD EPYC, Intel Xeon).", "r²SCAN+rVV10 force constants in VASP, 3 runs (97 to 104 atoms): 657 to 1,116 s each on 16 vCPUs (AMD EPYC).", "r²SCAN+rVV10 elastic constants in VASP, 6 runs (97 to 104 atoms): 1,147 to 2,287 s each on 16 vCPUs (AMD EPYC).", "HSE06 levels in VASP, 4 runs (97 to 104 atoms): 131 to 155 s each on 16 vCPUs (AMD EPYC, Intel Xeon).", "r²SCAN optical spectrum in VASP, 4 runs (97 to 104 atoms): 477 to 1,233 s each on 16 vCPUs (AMD EPYC, Intel Xeon).", "r²SCAN response to a field in VASP, with no result: 103 s on 16 vCPUs (AMD EPYC)."]}